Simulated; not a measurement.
{"formula": "Pt2Au2Zn3", "space_group": "C2/m", "property": "Mössbauer parameters", "of": {"nucleus": "197Au"}, "method": {"name": "r²SCAN", "program": "dft", "known_error": "Those of linear gold(I) were 11 to 38% too small, and those of square-planar gold(III) up to 1.9 mm/s off, most of all where the measured one is near zero."}, "notes": ["Spin–orbit coupling is left out, which can move the gradients at and beside Pt and Au. In our tests it moved some heavy elements' by next to nothing, and Bi's in Bi₂Se₃ by over half."], "structure": {"cell": {"a": 8.108, "b": 4.098, "c": 7.564, "beta": 116.27}, "sites": [["Pt", "4i", 0.2153, 0, 0.3694], ["Au", "4i", 0.2526, 0, 0.8656], ["Zn", "2a", 0, 0, 0], ["Zn", "4i", 0.494, 0, 0.2962]], "relaxed_in": "r²SCAN", "starting_structure": "a calculated one from the Alexandria database"}, "values": {"sites": {"Au": {"isomer_shift_mm_per_s": null, "quadrupole_splitting_mm_per_s": 2.16, "Vzz_1e21_V_per_m2": 20.0, "asymmetry": 0.34, "Vzz_axis": "at 60° to its shortest bond (to Zn)"}}}, "ground_state": {"method": "r²SCAN", "program": "dft", "energy_above_hull_meV_per_atom": 99, "magnetic_order": "none"}, "notes_on_the_results": {"notes": ["The parameters are for atoms at rest. Velocities are for the γ ray of 77.3 keV. The splitting has the sign of eQVzz, for the ground level's tabulated quadrupole moment Q of +547 mb (Stone, IAEA, INDC(NDS)-0833, 2021).", "At Au the isomer shift comes out as +1.75 mm/s.", "By Löwdin's projections in the DFT code, Au's d orbitals hold 9.76 electrons, and dxy + dx²−y² − (dxz + dyz)/2 − dz² is −0.03, with z along the axis of Vzz. These counts move charge from anions to cations, so they compare only between sites with like neighbours, and to about 0.03 electron. A positive imbalance makes Vzz more positive, but uneven p orbitals, which aren't counted, often outweigh it.", "The isomer shift is against a source in Pt, from the density at the nucleus by a straight line that is fitted to the measured shifts of 12 sites. It misses those by nearly a fifth of their range, so the shift isn't given as a value."]}, "run_times": {"this_property": ["r²SCAN single point with electric field gradients (7 atoms, 3,600 k-points): 28 s on 16 vCPUs (Intel Xeon).", "r²SCAN single point with electric field gradients on a coarser k-mesh as a check (7 atoms, 1,792 k-points): 88 s on 4 vCPUs (Intel Xeon).", "r²SCAN single point (7 atoms, 720 k-points): 61 s on 4 vCPUs (Intel Xeon).", "Together these used 17 vCPU-minutes."]}}